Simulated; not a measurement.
{"formula": "Y5NiPb3", "space_group": "P6_3/mcm", "property": "plasma frequency and Fermi velocity", "method": {"name": "r²SCAN", "program": "The DFT code and BoltzTraP2 26.3.1", "known_error": "In our tests on 28 metals, its plasma frequencies missed the measured ones by 13% in the median and were mostly too high, most of all in the magnets Fe and FeSn, at 1.7 and 2.6 times the measured."}, "notes": ["BoltzTraP2 interpolated the bands from 270 irreducible k-points. The sums over the Fermi surface are at 300 K, without spin–orbit coupling. The plasma frequency is Drude's, unscreened. All electrons are taken to have one mean free path λ, which isn't calculated. Correlations that make electrons heavier are left out."], "values": {"plasma_frequency_eV": 2.08, "rms_fermi_velocity_1e5_m_per_s": 2.31, "resistivity_times_mean_free_path_1e-16_ohm_m2": 29.6, "lowest_plasma_frequency_eV": 1.62, "highest_plasma_frequency_eV": 2.77, "resistivity_times_mean_free_path_along_best_axis_1e-16_ohm_m2": 19.2, "resistivity_times_mean_free_path_along_worst_axis_1e-16_ohm_m2": 40.6}, "structure": {"cell": {"a": 9.118, "c": 6.756}, "sites": [["Y", "4d", "1/3", "2/3", 0], ["Y", "6g", 0.2377, 0, 0.25], ["Ni", "2b", 0, 0, 0], ["Pb", "6g", 0.6002, 0, 0.25]], "relaxed_in": "r²SCAN", "starting_structure": "a calculated one from the Materials Cloud three-dimensional crystals database, as copied in the data set Massive Atomic Diversity"}, "ground_state": {"method": "r²SCAN", "program": "dft", "energy_above_hull_meV_per_atom": 20, "magnetic_order": "none"}, "notes_on_the_results": {"notes": ["The plasma frequency is 1.62 eV in the ab plane and 2.77 along c, with a root mean square of 2.08. On their own k-mesh, these sums have 0.84 states per eV and atom at the Fermi level.", "The resistivity times λ is 40.6 × 10⁻¹⁶ Ω m² in the ab plane and 19.2 along c, with a harmonic mean of 29.6."]}, "run_times": {"this_property": ["r²SCAN single point with band energies, 7 runs (18 atoms, 150 k-points): from 12 s (bands at 20 k-points) to 69 s (bands at 320 k-points) on 16 vCPUs (AMD EPYC), summing to 4.2 min.", "BoltzTraP2, band interpolation and Boltzmann transport, 4 runs (18 atoms): from 2 s (11 bands, 112 irreducible k-points) to 4 s (12 bands, 270 irreducible k-points) on 4 vCPUs (AMD EPYC), summing to 12 s.", "Together these used 67 vCPU-minutes."]}}